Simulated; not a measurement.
{"formula": "KYI4", "space_group": "C2/m", "property": "band gap", "method": {"name": "HSE06, without phonons or spin–orbit coupling, but for the values that name the coupling", "program": "dft", "known_error": "In our tests on 150 semiconductors to which it gave 1 to 4 eV, HSE06 missed the measured gap by 0.3 eV on average, and was up to about 1 eV too narrow in ionic ones."}, "notes": ["HSE06's band edges were sought on its k-mesh, at points where the ground state's bands lie at or near their edges, and where its own levels pointed to a narrower gap. So a place that symmetry doesn't fix is usually taken from those bands, and is only rough.", "The change that spin–orbit coupling makes to the gap is from HSE06 made self-consistent with it.", "In our tests on 16 gaps under 4 eV, HSE06 with the coupling was 0.2 eV narrower than measured on average, and it can be 1 eV narrower in an ionic crystal.", "Coordinates of k are in the reciprocal axes of the conventional cell."], "structure": {"cell": {"a": 13.984, "b": 4.48, "c": 8.582, "beta": 103.4}, "sites": [["K", "2a", 0, 0, 0], ["Y", "2d", 0, 0.5, 0.5], ["I", "4i", 0.1257, 0, 0.4033], ["I", "4i", 0.3674, 0, 0.1731]], "relaxed_in": "r²SCAN+rVV10", "starting_structure": "a calculated one from the Alexandria database"}, "values": {"band_gap_eV": 3.13, "gap_type": "indirect", "valence_top_at": "Γ", "conduction_bottom_at": "zone-boundary point k = (1, 0, 0)", "least_direct_gap_eV": 3.22, "least_direct_gap_at": "near k = (0.85, 0, −0.34)", "band_gap_with_spin_orbit_eV": 2.83, "least_direct_gap_with_spin_orbit_eV": 3.02}, "ground_state": {"method": "r²SCAN+rVV10", "program": "dft", "energy_above_hull_meV_per_atom": 40, "band_gap_eV": 2.53, "band_gap_with_spin_orbit_eV": 2.28, "magnetic_order": "none"}, "run_times": {"this_property": ["HSE06 single point with band energies, 2 runs (6 atoms): 14 s (36 k-points, bands at 3 k-points) and 17 s (16 k-points, bands at 1 k-point) on 16 vCPUs (Intel Xeon).", "HSE06+SOC single point with band energies (6 atoms, 16 k-points, bands at 1 k-point): 65 s on 16 vCPUs (Intel Xeon).", "Together these used 26 vCPU-minutes."]}}